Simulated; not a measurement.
{"formula": "GaAlSb2", "space_group": "P-4m2", "property": "quasiparticle band gap", "method": {"name": "G₀W₀ from r²SCAN, without phonons or spin–orbit coupling, but for the values that name the coupling", "program": "dft", "known_error": "In our tests on 16 semiconductors with heavy atoms, none an oxide, G₀W₀ from r²SCAN missed the measured band gap by 0.2 eV on average without spin–orbit coupling, and by 0.13 with it."}, "notes": ["For the gap with spin–orbit coupling, each band edge is moved as the coupling moves it in r²SCAN.", "The DFT code gives the quasiparticle levels, and our own scripts extrapolate them in plane waves and k-points and interpolate them onto a denser mesh of k-points."], "structure": {"cell": {"a": 4.338, "c": 6.129}, "sites": [["Ga", "1a", 0, 0, 0], ["Al", "1c", 0.5, 0.5, 0.5], ["Sb", "2g", 0, 0.5, 0.2487]], "relaxed_in": "r²SCAN+rVV10", "starting_structure": "an ordered model of a disordered alloy, made by putting other elements into a structure from the Materials Project or the Crystallography Open Database and relaxing it with the learned potential PET-OMat"}, "values": {"band_gap_eV": 1.26, "gap_type": "indirect", "valence_top_at": "Γ", "conduction_bottom_at": "R", "least_direct_gap_eV": 1.43, "least_direct_gap_at": "Γ", "numerical_error_eV": 0.07, "quasiparticle_weight_at_valence_top": 0.77, "quasiparticle_weight_at_conduction_bottom": 0.78, "gap_between_the_same_states_in_r²SCAN_eV": 0.77, "gap_between_the_same_states_with_bare_exchange_eV": 5.4, "band_gap_with_spin_orbit_eV": 1.05, "least_direct_gap_with_spin_orbit_eV": 1.22}, "ground_state": {"method": "r²SCAN+rVV10", "program": "dft", "energy_above_hull_meV_per_atom": 4, "band_gap_eV": 0.74, "band_gap_with_spin_orbit_eV": 0.53, "magnetic_order": "none"}, "notes_on_the_results": {"notes": ["G₀W₀ starts from r²SCAN without rVV10, whose gap on this structure is 0.77 eV.", "On 108 k-points, with the screening and the empty bands cut off at 100 eV, G₀W₀'s gap is an unconverged 1.20 eV. Extrapolating the mesh, from 64 and 108 points, changes that by +0.06 eV. Extrapolating the basis, by runs with harder PAW files and cutoffs of up to 400 eV on a coarser mesh, and by a remainder that is fitted to higher cutoffs in small cells, changes it by +0.01 eV. The numerical error is about ±0.07 eV, mostly from the k-mesh."]}, "run_times": {"this_property": ["G₀W₀@r²SCAN quasiparticle energies with their ground state, 6 runs (4 atoms): from 5 s (4 k-points, 285 bands, 100 eV screening cutoff) to 64 s (4 k-points, 2,132 bands, 400 eV screening cutoff) on 4 vCPUs (AMD EPYC), summing to 2.9 min.", "r²SCAN+rVV10 single point with band energies, 2 runs (4 atoms, 245 k-points): 4 s (bands at 1 k-point) and 5 s (bands at 24 k-points) on 4 vCPUs (AMD EPYC).", "r²SCAN single point, 2 runs (4 atoms): 5 s (72 k-points) and 13 s (360 k-points) on 4 vCPUs.", "r²SCAN single point with band energies, 5 runs (4 atoms, 245 k-points): from 7 s (bands at 7 k-points) to 17 s (bands at 100 k-points) on 4 vCPUs, summing to 52 s.", "r²SCAN+SOC single point with band energies (4 atoms, 108 k-points, with a search for the band edges over many further k-points): 7 s on 16 vCPUs (AMD EPYC).", "Together these used 19 vCPU-minutes."]}}